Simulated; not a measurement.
{"formula": "La2MnInSe5", "space_group": "Cmc2_1", "property": "relaxed structure and formation energy", "method": {"name": "r²SCAN+rVV10", "program": "dft"}, "notes": ["A learned potential took the relaxation's first steps, and DFT finished it. No distortion of lower symmetry was looked for, except any that an order of spins or orbitals brings, so the crystal may be unstable against one.", "The hull is built from a list of measured and predicted phases of these elements, in the same method. Most of those were relaxed by a learned potential and then loosely by DFT, which in a few left the potential's cell as it was.", "In our tests the cohesive energies of 22 transition metals missed by 0.4 eV per atom on average, and a compound carries its elements' errors in proportion.", "A label such as La1 counts that element's sites, in the structure's order.", "Our list of phases has no other structure of this formula, so none was compared.", "r²SCAN+rVV10 can give a metal moments that are too large, or that the real one lacks, and can choose the wrong order."], "caution": "Some of these results are doubtful; see the notes after them.", "structure": {"cell": {"a": 4.166, "b": 17.356, "c": 12.508}, "sites": [["La", "4a", 0, 0.1182, 0], ["La", "4a", 0, 0.1235, 0.354], ["Mn", "4a", 0, 0.4304, 0.1097], ["In", "4a", 0, 0.1845, 0.689], ["Se", "4a", 0, 0.0054, 0.682], ["Se", "4a", 0, 0.3022, 0.0065], ["Se", "4a", 0, 0.305, 0.3416], ["Se", "4a", 0, 0.3392, 0.6753], ["Se", "4a", 0, 0.4983, 0.9282]], "relaxed_in": "r²SCAN+rVV10", "before_relaxation": {"source": "a calculated one from the Alexandria database", "space_group": "Cmc2_1", "cell": {"a": 4.162, "b": 17.437, "c": 12.692}, "sites": [["La", "4a", 0, 0.1195, 0], ["La", "4a", 0, 0.1227, 0.3503], ["Mn", "4a", 0, 0.4305, 0.1016], ["In", "4a", 0, 0.1806, 0.6894], ["Se", "4a", 0, 0.004, 0.676], ["Se", "4a", 0, 0.3041, 0.0016], ["Se", "4a", 0, 0.3038, 0.3441], ["Se", "4a", 0, 0.3374, 0.673], ["Se", "4a", 0, 0.4994, 0.9248]]}}, "values": {"formation_energy_eV_per_atom": -1.586, "energy_above_hull_meV_per_atom": 75, "cohesive_energy_eV_per_atom": 4.71, "band_gap_eV": 0.0, "states_at_fermi_level_per_eV_per_atom": 0.04, "unenhanced_sommerfeld_coefficient_mJ_per_K2_per_mol_of_atoms": 0.09, "density_g_per_cm3": 6.19, "volume_Å3_per_atom": 25.12, "magnetic_order": "antiferromagnetic", "kind_of_order_is_decided_in_this_method": true, "net_moment_μB_per_formula_unit": 0.0, "dimensions_of_bonding": 3, "is_polar": true, "nearest_neighbours_Å": {"Mn–Se": 2.53, "In–Se": 2.69, "La–Se": 3.08}, "neighbours": {"La1 and La2": "8 Se at 3.08 to 3.19 Å", "Mn": "4 Se (2 at 2.53, 1 at 2.56 and 1 at 2.57 Å) and 2 In at 3.05 Å [MnSe₄, with angles of 87, 97, 111 and 124°]", "In": "6 Se at 2.69 to 3.11 Å and 2 Mn at 3.05 Å [InSe₆ octahedron, uneven bonds, angles 83 to 95°]", "Se1": "2 Mn at 2.53 Å (111° apart), 2 La at 3.10 and 3.13 Å and 1 In at 3.11 Å", "Se2": "1 Mn at 2.57 Å, 2 In at 3.10 Å and 3 La (2 at 3.11 and 1 at 3.19 Å)", "Se3": "2 In at 2.83 Å (95° apart) and 3 La (1 at 3.15 and 2 at 3.17 Å)", "Se4": "1 In at 2.69 Å and 4 La (2 at 3.11 and 2 at 3.12 Å)", "Se5": "1 Mn at 2.56 Å and 4 La (2 at 3.08 and 2 at 3.11 Å)"}, "shortest_distances_of_other_pairs_Å": {"La–Mn": 3.93}, "lowest_mixture_of_other_formulas": [{"formula": "La2Se3", "space_group": "Pnma", "share_of_atoms": 0.556, "formation_energy_eV_per_atom": -2.356, "structure_is_by_analogy": true}, {"formula": "InSe", "space_group": "R3m", "share_of_atoms": 0.222, "formation_energy_eV_per_atom": -0.654, "structure_is_from": "the Materials Project"}, {"formula": "MnSe", "space_group": "P6_3/mmc", "share_of_atoms": 0.222, "formation_energy_eV_per_atom": -0.93, "structure_is_from": "the Materials Project"}], "energy_above_that_mixture_meV_per_atom": 75}, "notes_on_the_results": {"notes": ["The states at the Fermi level are averaged over about 0.1 eV. Its bands overlap so little that this average may be what gives it most of them, so they and the Sommerfeld coefficient are only rough.", "Through its 8 Se, La1 shares faces with 3 La, edges with 3 La, 2 Mn and 3 In, and corners with 4 La, 1 Mn and 3 In. Through its 8 Se, La2 shares faces with 3 La, edges with 3 La, 2 Mn and 3 In, and corners with 4 La, 2 Mn and 3 In. Through its 4 Se, Mn shares edges with 4 La and 2 In, and corners with 3 La and 2 Mn (Mn–Se–Mn 111°). Through its 6 Se, In shares edges with 6 La, 2 Mn and 2 In, and corners with 6 La.", "The formation energy is relative to double hcp La, antiferromagnetic δ-Mn (lower in r²SCAN+rVV10 than its usual form), fcc In and trigonal Se.", "It has no gap, as the valence and conduction bands overlap, by at least 0.04 eV.", "Its bands, in r²SCAN+rVV10, touch or overlap only slightly, and that functional can close a real gap."], "on_the_method": {"known_error": "On compounds with a large volume per atom in our tests, it missed measured formation enthalpies by 0.06 eV per atom and volumes by 1.7% on average. Its competing phases and elements may have used any of our builds. Put on one zero, their energies agreed within 0.13 meV per atom in nine of ten, but about one magnetic run in fifty ended in another state."}}, "run_times": {"relaxation_and_ground_state": ["The learned potential PET-OMat, first guess at the structure, which DFT may not use (18 atoms): 7 s on 4 vCPUs (Intel Xeon).", "r²SCAN+rVV10 single point (18 atoms, 24 k-points, spin-polarised): 40 s on 4 vCPUs (AMD EPYC).", "r²SCAN+rVV10 single point, 14 runs (spin-polarised): from 23 s (18 atoms, 120 k-points, light settings) to 1.9 min (36 atoms, 90 k-points, light settings) on 16 vCPUs (AMD EPYC), summing to 12 min.", "r²SCAN+rVV10 relaxation (18 atoms, 120 k-points, spin-polarised, 7 steps): 1.8 min on 16 vCPUs (Intel Xeon).", "r²SCAN+rVV10 single point with band energies, 3 runs (36 atoms, 96 k-points, spin-polarised): from 2.0 min (bands at 19 k-points) to 5.3 min (bands at 92 k-points) on 16 vCPUs (AMD EPYC), summing to 10 min.", "Together these used 6.5 vCPU-hours."]}}